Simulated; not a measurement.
{"formula": "Ca", "space_group": "Fm-3m", "property": "relaxed structure and ground state", "method": {"name": "LDA", "program": "dft", "in_general": "The crystal is relaxed with density functional theory in a plane-wave PAW code, using LDA, the local density approximation, with spin. DFT starts from a learned potential's guess (PET-MAD or PET-OMat) where that lies near the starting structure, and from the starting structure too where the guess goes far. A few collinear magnetic orders are tried wherever a moment survives, and the relaxation keeps the starting symmetry unless such an order lowers it. All this is at 0 K, for perfectly ordered crystals, without zero-point energy, spin–orbit coupling, a Hubbard U or long-range dispersion forces."}, "values": {"volume_Å3_per_atom": 37.99, "density_g_per_cm3": 1.75, "formation_energy_eV_per_atom": 0.0, "band_gap_eV": 0.0, "magnetic_order": "none"}, "structure": {"cell": {"a": 5.336}, "sites": [["Ca", "4a", 0, 0, 0]], "relaxed_in": "LDA", "starting_structure": "a measured one from the Crystallography Open Database", "before_relaxation": {"space_group": "Fm-3m", "cell": {"a": 5.588}, "sites": [["Ca", "4a", 0, 0, 0]]}}, "measured": ["Measured at 299 K: a = 5.588 Å (Bernstein and Smith, Acta Crystallographica, 1959; COD 9011033). The relaxed volume is 12.9% smaller."], "notes_on_the_results": {"notes": ["Relaxed Ca: space group Fm-3m, 1 atom in the primitive cell, 37.99 Å³ per atom, 1.75 g/cm³", "Neighbours: Ca has 12 Ca at 3.77 Å [cuboctahedron].", "Formation energy: 0.000 eV per atom, from fcc Ca (space group Fm-3m).", "Magnetism: no moments survive from a start with parallel spins. The first, coarse run had moments, which died in the relaxation.", "Band gap (LDA): none, so it is a metal. The density of states at the Fermi level, averaged over about 0.1 eV, is 1.46 per eV per atom."]}, "run_times": {"this_calculation": ["LDA single point (1 atom, 6×6×6 k-mesh, spin-polarised): 1 s on 4 vCPUs (AMD EPYC).", "LDA relaxation, 3 runs (1 atom): from 2 s (18×18×18 k-mesh, 2 steps) to 5 s (13×13×13 k-mesh, spin-polarised, 5 steps) on 4 vCPUs (AMD EPYC), summing to 12 s.", "LDA single point with band energies (1 atom, 11×11×11 k-mesh, bands at 177 k-points): 1 s on 4 vCPUs (AMD EPYC).", "Together these used 56 vCPU-seconds."]}}